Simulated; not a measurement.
{"formula": "Pd2Ag13", "space_group": "P-1", "property": "Bader charges", "method": {"name": "r²SCAN, with Bader's analysis of the density", "program": "our DFT code", "known_error": "In our tests on over 100 crystals, our DFT code's and VASP's mean charges of an element differed by 0.01 e in the median, and by about 0.3 e at most, in perchlorates, where our DFT code's match a calculation with all the electrons."}, "notes": ["A Bader charge is not an oxidation state: in a salt it's usually smaller, and in an alloy it also counts how the atoms share the space.", "Our own script averages the atoms' charges, and gives any maximum of the density on a bond between two like atoms of a non-metal or metalloid to those atoms.", "Electrons between the atoms, as in an electride, count as an atom's unless the density has a maximum there."], "values": {"mean_charges_e": {"Pd": -0.22, "Ag": 0.03}, "mean_basin_volumes_Å3": {"Pd": 17.4, "Ag": 16.8}}, "structure": {"cell": {"a": 4.984, "b": 7.043, "c": 7.647, "alpha": 71.9, "beta": 84.01, "gamma": 90.22}, "sites": [["Pd", "2i", 0.0671, 0.1328, 0.6006], ["Ag", "1a", 0, 0, 0], ["Ag", "2i", 0.133, 0.2621, 0.2055], ["Ag", "2i", 0.1993, 0.3978, 0.7999], ["Ag", "2i", 0.2642, 0.5316, 0.4011], ["Ag", "2i", 0.3326, 0.6654, 0.9989], ["Ag", "2i", 0.3965, 0.8022, 0.597], ["Ag", "2i", 0.4663, 0.9318, 0.2018]], "relaxed_in": "r²SCAN", "starting_structure": "a calculated one from the Alexandria database"}, "ground_state": {"method": "r²SCAN", "program": "our DFT code", "energy_above_hull_meV_per_atom": 3, "magnetic_order": "none"}, "run_times": {"this_property": ["Our DFT code, r²SCAN single point with Bader charges (15 atoms, 360 k-points): 62 s on 16 vCPUs (Intel Xeon)."]}}